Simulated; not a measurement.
{"formula": "K2MgPuSe4", "space_group": "P2/m", "property": "refractive index and optical absorption", "method": {"name": "r²SCAN+rVV10 by independent particles, moved to HSE06's gap, without excitons, local fields, phonons or spin–orbit coupling", "program": "dft", "known_error": "We have no test on magnets, and in our tests on 54 other crystals with direct gaps over 1.2 eV, it missed the refractive index measured below the gap by 3% on average."}, "notes": ["In a magnet one shift for all transitions is crude, and those within an ion's own shell, which colour many such crystals, are missing. With Pu, spin–orbit coupling could lower the edge by anything from almost nothing to about 1.2 eV, and no value from this spectrum is corrected for that. If p, d or f levels of Pu form a band edge, spin–orbit coupling mixes them, which can brighten a weak or forbidden transition, though not one that parity forbids, and can shrink the spread between polarisations. r²SCAN+rVV10 misplaces the f levels of Pu, so the transitions from or to them are unreliable.", "Spin–orbit coupling, which is left out, splits a partly filled f shell, and may change the gap and this spectrum markedly.", "The onsets share the error of HSE06's gap. We have no test on such magnets, and in our tests on four magnetic dioxides of actinides HSE06 missed the measured gap by 0.3 eV on average.", "The remaining notes are on the crystal's structure and ground state.", "A partly filled 5f shell has several states in r²SCAN, and a calculation can end in one that is up to 0.1 eV per atom above the lowest, with another gap and another ranking of the magnetic orders.", "r²SCAN puts the filled 5f levels of plutonium too high and the empty ones too low, so the real gap may be much wider than r²SCAN's.", "r²SCAN+rVV10 can choose the wrong magnetic order, or give one to a crystal that really has none."], "caution": "The crystal's structure or ground state is in some doubt; see the notes after the results.", "values": {"refractive_index_at_long_wavelengths": 2.42, "electronic_permittivity": 5.84, "refractive_index_at_589_nm": 2.67, "refractive_index_at_589_nm_by_polarisation": {"at 41° from c": 2.37, "along b": 2.65, "at 23° from a": 2.96}, "birefringence_at_long_wavelengths": 0.339, "birefringence_at_589_nm": 0.587, "abbe_number": null, "onset_of_direct_absorption_at_1_per_μm_eV": 1.59, "onset_above_band_gap_eV": 0.11, "onset_of_direct_absorption_at_10_per_μm_eV": 1.97, "direct_absorption_at_589_nm_per_μm": 9.5, "efficiency_of_an_ideal_solar_cell_0.5_μm_thick_by_direct_absorption_percent": 27.1}, "structure": {"cell": {"a": 7.002, "b": 4.175, "c": 7.911, "beta": 107.72}, "sites": [["K", "1a", 0, 0, 0], ["K", "1e", 0.5, 0.5, 0], ["Mg", "1f", 0, 0.5, 0.5], ["Pu", "1g", 0.5, 0, 0.5], ["Se", "2m", 0.2327, 0, 0.6996], ["Se", "2n", 0.2611, 0.5, 0.2955]], "relaxed_in": "r²SCAN+rVV10", "starting_structure": "a calculated one from the Alexandria database"}, "ground_state": {"method": "r²SCAN+rVV10", "program": "dft", "energy_above_hull_meV_per_atom": 15, "magnetic_order": "antiferromagnetic"}, "notes_on_the_results": {"notes": ["Every transition is moved up by 0.75 eV, which makes the least direct gap 1.58 eV, as in HSE06. The band gap in HSE06 is 1.48 eV, and without phonons nothing is absorbed between the two.", "The transition across r²SCAN+rVV10's least direct gap is forbidden or nearly so: its Kane energy 2|p|²/m is under 0.01 eV. The first transition at that point whose mean Kane energy is 1 eV or more lies 2.77 eV higher.", "Some polarisation reaches 1 per μm at 1.58 eV, and at 1.86 eV all of them do, a spread of 0.29 eV. The first polarisation lies at 22° from a and the last nearly perpendicular to the ab plane, 77° apart.", "Up to 9 eV, the mean ε₂, smoothed by 0.1 eV, has peaks of 2.9 at 2.2 eV, 5.1 at 4.6 eV and 6.4 at 8.7 eV.", "Light of 589 nm lies above the direct gap, so the index there is the real part of a complex one, which we haven't tested and which can change fast with the wavelength. The mean index doesn't rise from 656 nm to 486, where it is 2.93 and 2.40, so it has no Abbe number.", "Sunlight (AM1.5G) offers 29.7 mA/cm² above the band gap of 1.48 eV, of which a film 500 nm thick on a mirror, with no reflection at its front, absorbs 25.0 by direct transitions. With only the radiative loss of a perfect absorber with that gap, a film's efficiency would be 27.1%.", "The remaining notes are on the crystal's structure and ground state.", "The ground state's moments on plutonium are the spins alone, without the orbital moments that spin–orbit coupling brings. The real moments on plutonium, and their order, may be quite different, or they may vanish."]}, "run_times": {"this_property": ["HSE06 single point with band energies, 2 runs (16 atoms, 20 k-points, bands at 8 k-points, spin-polarised): 13 to 18 min each on 16 vCPUs.", "PBEsol+U single point, 2 runs (16 atoms, 6 k-points, spin-polarised): 19 to 32 s each on 4 vCPUs (Intel Xeon).", "PBEsol+U search for the lowest filling of the orbitals (16 atoms, 6 k-points, spin-polarised, light settings): 3.0 min on 4 vCPUs (Intel Xeon).", "r²SCAN+rVV10 single point with independent-particle optics, 2 runs (16 atoms, 90 k-points, spin-polarised): 97 s (1 k-point for the optics, 49 empty bands) and 26 min (103 empty bands, k·p interpolation between the k-points) on 16 vCPUs (Intel Xeon).", "Together these used 16 vCPU-hours."]}}